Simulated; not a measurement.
{"property": "binding energies and charge levels of a defect pair", "host": "zinc-blende BAs", "formula": "BAs", "space_group": "F-43m", "defect": "Si on a site of B next to an interstitial H", "symbol": "Si_B–H_i", "method": "The defects' values and the gaps are calculated by DFT, and not measured. The main ones are the hybrid HSE06's, with r²SCAN's beside them where those were obtained. The program is the DFT code, a plane-wave PAW code, at 420 eV, with one mean-value k-point in each supercell. In every functional the cell is held at r²SCAN's lattice, and the host's sites and the distances between them are r²SCAN's. At each charge r²SCAN relaxed many starts in the small cell (sites, bonds made or broken, spins and random moves), and the best of those in the main cell. HSE06 then relaxed the best few at the charges that might be stable, with further starts where a carrier might settle on one atom. In the main cell the lowest states' energies add r²SCAN's change from that k-point to a 2×2×2 mesh. Charged cells have Kumagai and Oba's correction (Phys. Rev. B 89, 195205), by our own code, with the static permittivity. Band edges are the perfect crystal's in the same functional, a hybrid's from a coarse mesh plus r²SCAN's change to a fine one, and they aren't shifted to the measured gap. As a check of the size, r²SCAN's lowest structures were relaxed again in the large cell. There is no spin–orbit coupling, dispersion term or vibrational energy. Each run's spin is collinear and fixed. Open shells with no net spin were tried only on dangling bonds in a covalent crystal, or where some moments had turned over by themselves. Holes on separate anions were mostly tried only with parallel spins, so their net spin is undecided.", "known_error": "Against 60 measured levels of pairs, most of them in Si and none a deep one in an oxide, this method's HSE06 missed by 0.09 eV on average and by at most 0.42, so close levels or spins may be in the wrong order, and 14 of the 60 came out metastable or at or beyond a band's edge. Against 18 measured binding energies HSE06 missed by 0.21 eV on average and by at most 0.74, nearly always binding too strongly. Other functionals' values weren't checked against measurements. Levels in wide-gap oxides and nitrides are probably less sure, since they move with the share of exact exchange. The large cell moved about 95% of r²SCAN's levels and bindings by 0.09 eV or less, though it tends to move a layered host's further. Searching 61 defects again, with three times the random moves, found a lower state in HSE06 for 5 of them, by 0.2 to 0.5 eV, and at 7 of 183 stable charges.", "definitions": "The two parts are nearest neighbours of their kinds of site, and an interstitial lies beside its partner or on an atom beside it. A binding energy is the separate parts' energy less the pair's, so it's positive where they attract. At a fixed charge the parts share it in the cheapest way that their counted states allow, which may leave a hole (h⁺) or an electron (e⁻) to the crystal. At a given Fermi level each has its own stable charge, and electrons come and go at that level. A neutral defect is the lowest of its neutral state and its charged ones with their carriers given to the crystal, at the band's edge or self-trapped. Each charge has the lowest sites, shape and spin that were found for it, so a level may join states on unlike sites. Levels are thermodynamic. Stable charges, structures and unlabelled values are HSE06's. A level at or just beyond an edge is of a localised state, and may lie inside the real gap, above all where HSE06's is too narrow. Another functional's values are for the same charges, from its own valence band, and may lie outside its own gap. They're left out where no such state was obtained in it, or its lowest isn't counted. A state isn't counted if a carrier has over 30% of its weight spread on the far half of the atoms, so shallow, hydrogen-like levels are missing, and such a donor or acceptor shows as charged across the gap. Nor is one in which the host breaks down at an extreme charge, by joining its anions with more holes than the parts bring or by further atoms leaving their sites, though most that have a milder charge's shape do count, as do most pairs with v_O at +2. Such states weren't searched in full. A state's energy is its cell's less the perfect cell's, with its electrons exchanged at the valence band's top and no reservoir for its atoms. Its nearest atoms are in Å from its middle. An atom's moment is the spin in its share of the cell, which can be a neighbour's dangling bond's. A small v is a vacancy.", "notes_with_values_in_HSE06_unless_they_name_another_method": [], "band_gap_eV": {"HSE06": 1.83, "r2SCAN": 1.38}, "binding_energies": {"at_fixed_charge": [{"reaction": "Si_B(+1) + H_i(-1) → Si_B–H_i(0)", "binding_eV": {"HSE06": 1.15, "r2SCAN": 1.15, "r2SCAN_in_the_large_cell": 1.16}}], "by_fermi_level_in_HSE06": [{"fermi_level": "the valence band's top", "reaction": "Si_B(+1) + H_i(+1) + 2 e⁻ → Si_B–H_i(0)", "binding_eV": {"HSE06": -0.45}}, {"fermi_level": "mid-gap", "reaction": "Si_B(+1) + H_i(0) + e⁻ → Si_B–H_i(0)", "binding_eV": {"HSE06": 1.09}}, {"fermi_level": "the conduction band's bottom", "reaction": "Si_B(+1) + H_i(-1) → Si_B–H_i(0)", "binding_eV": {"HSE06": 1.15}}], "between_neutral_defects_in_HSE06": {"binding_eV": {"HSE06": 2.01}, "with_their_carriers_in_the_crystal": ["Si_B(+1)"]}}, "stable_charges_in_HSE06": [0], "charge_transition_levels": [], "parts_alone": {"Si_B": {"stable_charges_in_HSE06": [1], "charge_transition_levels": []}, "H_i": {"stable_charges_in_HSE06": [1, 0, -1], "charge_transition_levels": [{"transition": "(+1/0)", "above_valence_band_eV": {"HSE06": 0.63, "r2SCAN": 0.33, "r2SCAN_in_the_large_cell": 0.32}, "below_conduction_band_in_HSE06_eV": 1.19}, {"transition": "(0/-1)", "above_valence_band_eV": {"HSE06": 0.97, "r2SCAN": 0.76, "r2SCAN_in_the_large_cell": 0.77}, "below_conduction_band_in_HSE06_eV": 0.85}]}}, "states": [{"method": "HSE06, with r²SCAN's change to the finer mesh in its energy", "charge": 2, "stable_for_fermi_levels_eV": null, "net_spin_μB": 0, "structure": "One Si lies on a 4-fold site of B, with 1 H at 1.54 Å and 4 As at 2.26 to 2.76 Å. One H lies between the sites, with 1 Si at 1.54 Å and 1 As at 1.63 Å. Those two atoms are 1.54 Å apart.", "energy_eV": {"HSE06": -492.477}, "of_which_Kumagai_Oba_correction_eV": 0.672}, {"method": "HSE06, with r²SCAN's change to the finer mesh in its energy", "charge": 1, "stable_for_fermi_levels_eV": null, "net_spin_μB": 1, "structure": "One Si lies on a 4-fold site of B, with 1 H at 2.06 Å, 4 As at 2.28 to 2.30 Å and 1 B at 2.84 Å. One H lies between the sites, with 1 B at 1.22 Å. Those two atoms are 2.06 Å apart. Of the host's other atoms, these have drawn apart: B–As from 2.07 to 2.86 Å. Its largest moments, in μB, are 0.43 on As.", "energy_eV": {"HSE06": -493.027}, "of_which_Kumagai_Oba_correction_eV": 0.174}, {"method": "HSE06, with r²SCAN's change to the finer mesh in its energy", "charge": 0, "stable_for_fermi_levels_eV": [0.0, 1.83], "net_spin_μB": 0, "structure": "One H lies between the sites, with 1 Si at 1.53 Å, 3 B at 2.22 Å and 6 As at 2.49 to 2.53 Å. One Si lies 0.31 Å from a 4-fold site of B, with 1 H at 1.53 Å and 4 As at 2.27 to 2.43 Å. Those two atoms are 1.53 Å apart.", "energy_eV": {"HSE06": -493.257}, "of_which_Kumagai_Oba_correction_eV": 0, "nearest_atoms": ["H 0.44 0.44 -0.44", "Si -0.44 -0.44 0.44", "B -0.65 1.81 -1.81", "B 1.81 1.81 0.65", "B 1.81 -0.65 -1.81", "As 0.71 0.71 2.02", "As -2.02 0.71 -0.71", "As 0.71 -2.02 -0.71", "As -1.84 -1.85 1.84", "As 0.56 2.96 -0.56", "As 0.56 0.56 -2.96", "As 2.96 0.56 -0.56"], "next_state_found": {"method": "HSE06", "higher_by_eV": {"HSE06": 0.45}, "net_spin_μB": 0, "structure": "One Si lies on a 4-fold site of B, with 1 H at 1.98 Å, 4 As at 2.28 to 2.30 Å and 1 B at 2.78 Å. One H lies between the sites, with 1 B at 1.24 Å. Those two atoms are 1.98 Å apart. Of the host's other atoms, these have drawn apart: B–As from 2.07 to 2.78 Å."}}], "search": {"charges_tried": [-2, -1, 0, 1, 2, 3, 4], "r2SCAN_relaxations_in_the_small_cell": 390, "r2SCAN_relaxations_in_the_main_cell": 26, "HSE06_relaxations": 7}, "host_crystal": {"lattice": "relaxed in r²SCAN", "primitive_cell_Å": ["2.3919 -2.3919 0.0000", "-2.3919 0.0000 -2.3919", "2.3919 2.3919 0.0000"], "atoms_Å": ["B 0.0000 0.0000 0.0000", "As 1.1960 -1.1960 -1.1960"], "static_permittivity_in_r2SCAN_xx_yy_zz": [9.4, 9.4, 9.4], "supercells": {"small": {"atoms": 64, "nearest_image_Å": 9.6}, "main": {"atoms": 216, "nearest_image_Å": 14.4, "matrix": [[-3, 0, 3], [-3, 0, -3], [-3, -6, -3]], "k_point": [0.23, -0.23, -0.25]}, "large": {"atoms": 512, "nearest_image_Å": 19.1}}}, "run_times": ["search of many r²SCAN relaxations, four at a time, in the small cell, 11 runs (64 to 65 atoms): 619 to 1,300 s each on 16 vCPUs (AMD EPYC).", "r²SCAN relaxation, in the main cell, 27 runs: 4 to 9 s each on one H100.", "HSE06 band edges, in the primitive cell (2 atoms): 8 s on 32 vCPUs (AMD EPYC).", "r²SCAN band edges, in the primitive cell, 2 runs (2 atoms): 6 to 22 s each on 32 vCPUs (AMD EPYC).", "HSE06 relaxation, in the main cell, 8 runs: 8 to 28 s each on one H100.", "r²SCAN single point, in the main cell on 2×2×2 k-points, 11 runs: 6 to 11 s each on one H100.", "r²SCAN single point, in the main cell, 4 runs: 4 to 5 s each on one H100.", "r²SCAN relaxation, in the large cell, 3 runs: 9 to 16 s each on one H100."]}